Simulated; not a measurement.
{"property": "hyperfine couplings of a paramagnetic defect, as ESR and ENDOR would see them", "host": "silicon", "formula": "Si", "defect": "an interstitial Cd", "symbol": "Cd_i", "charge": 1, "spin_S": "1/2", "method": "Every coupling is calculated by DFT, and not measured, in the plane-wave PAW program VASP 6.6.1 (a patched build), with the tensors as in Szász, Hornos, Marsman and Gali (Phys. Rev. B 88, 075202). Each is under its method's name: the screened hybrid HSE06; DD-PBE0, an unscreened hybrid with a share of 1/ε∞ = 0.089 of exact exchange (with ε∞ from HSE06 in our DFT code); the meta-GGA r²SCAN; or the GGA PBEsol. With less exact exchange a trapped carrier tends to spread further. The cell has 216 sites, on r²SCAN's lattice from our DFT code, with the Γ point alone, a cutoff of 400 eV and the PAW files Cd_GW and Si_GW. The starting structure and the spin came from an earlier search over sites, shapes and spins, in r²SCAN and HSE06 in our DFT code. HSE06 relaxed it at that spin, aiming at forces under 0.05 eV/Å. Each method was then made self-consistent at that one structure and spin, from HSE06's orbitals. To show the one k-point's error, which is probably smaller in the hybrids, PBEsol was also run on a 2×2×2 Monkhorst–Pack mesh. It leaves out the frozen core's polarisation at Cd and Si. The calculation is scalar-relativistic, with no spin–orbit coupling, and so has no g shift and no orbital term. It has no vibrations either. Nuclear spins, moments and abundances are from EasySpin's table, after Stone (IAEA INDC(NDS)-0658 and 0650).", "lab_check": "For nuclei other than transition-metal guests' own, the method passed its check against 73 measured couplings of 45 centres: HSE06's median error in a coupling's size was 7%, with 65 within 30%. DD-PBE0's was 7%, r²SCAN's 10% and PBEsol's 19%. HSE06's median error in 16 measured quadrupole couplings' sizes was 8%, and 58 of 71 centres had the point group of their source's model. Signs weren't checked, and many of the measured values were read from abstracts or from others' tables. Another 8 measured centres have no finished calculation.", "known_error": "In tests in HSE06 on a few centres, the largest coupling of the atom with the most spin changed by up to 7% in a cell twice as large (5 centres, in SiC, AlN, Si₃N₄ and HfO₂), by up to 3% with a higher cutoff and finer grids (9 centres), and by under 1% when relaxed further (10). In the first two of those tests, weaker couplings changed by up to 11% and 6%. All of those were at the Γ point. For five more centres in smaller cells of InGaZnO₄, In₂O₃ and ZnO, three of them at a mean-value point, the higher cutoff and finer grids changed none by over 4%. In narrower gaps the spin reaches further, and the errors are larger: for Se⁺ in Si, in PBEsol, 512 sites on a mesh changed the nearest Si's coupling by about 20%, and a weaker one by over a factor of two. Each PAW file was tested on a few small radicals or free ions, against all-electron X2C in PySCF in the same functional, with the coupling's operator by our own code. Each isotope below has VASP's error in a for the worst test with s-like spin, and for the worst with pure p or d spin, whose a comes from polarisation alone, where there was such a test. Those errors are percentages of the all-electron HSE06 value, and a positive one lies on the side away from zero. With p or d spin, much of r²SCAN's and PBEsol's difference from HSE06 in a is this error in the core's treatment, so b and the atoms' spins compare the functionals more fairly. The field gradients weren't tested in that way. Quadrupole couplings of B, Zn, Ga, Ge and In may be somewhat off. Searching 47 defects again, with three times the random moves, found a state that was over 0.1 eV lower at 5 of their 154 stable charges (3%), all in oxides.", "definitions": "Couplings are for H = S·A·I, with the state's whole spin S, and include the sign of the isotope's magnetic moment. The isotropic part a is the contact term. The axial part b is half of the dipolar principal value of largest size, so an axial tensor has a + 2b along its axis and a − b across it. At g = 2, 28.0 MHz splits a line by 1 mT. Vzz is the electric field gradient's principal value of largest size, and η is |Vxx − Vyy|/|Vzz|. In the methods other than HSE06, b and Vzz are from the principal values whose axes lie nearest to HSE06's. An atom's spin is the net spin, in electrons, of all the space that is nearer to it than to any other atom, so a vacancy's is shared among its neighbours. The parts by angular momentum are those within its PAW sphere, which misses much of a diffuse orbital and can take in some of a neighbour's. Places are in Å from the defect's middle. They and the axes are in the Cartesian frame of the primitive cell below. A small v is a vacancy.", "notes": ["In the search this charge was never the lowest, at any Fermi level in the gap, so it would be seen only out of equilibrium, as after light or irradiation.", "In HSE06 16% of the net spin lies on the half of the cell's atoms that are furthest from the defect and from its main spins, so its couplings probably depend on the cell's size."], "structure_in_HSE06": {"in_words": "One Cd lies between the sites, with 10 Si at 2.53 to 2.80 Å.", "atoms_as_element_x_y_z_spin": ["Cd 0.00 0.00 0.00 0.15", "Si 1.46 1.46 -1.46 0.02", "Si -1.47 -1.47 -1.46 0.02", "Si 1.46 -1.47 1.47 0.02", "Si -1.47 1.46 1.47 0.02", "Si 0.00 -2.80 0.00 0.01", "Si -2.80 0.00 0.00 0.01", "Si 0.00 0.00 2.80 0.01", "Si 0.00 0.00 -2.80 0.01", "Si 2.80 0.00 0.00 0.01", "Si 0.00 2.80 0.00 0.01"]}, "spin_on_all_atoms_by_element": {"HSE06": {"Cd": 0.15, "Si": 0.85}, "DD-PBE0": {"Cd": 0.13, "Si": 0.87}, "r²SCAN": {"Cd": 0.13, "Si": 0.87}, "PBEsol": {"Cd": 0.12, "Si": 0.88}, "PBEsol on the mesh": {"Cd": 0.12, "Si": 0.88}}, "isotopes": {"¹¹¹Cd": {"I": "1/2", "γ/2π_MHz/T": -9.069, "natural_abundance_percent": 12.8, "tests_on_radicals": {"with s-like spin": {"all_electron_a_in_HSE06_MHz": -3658, "VASP's_error_percent": {"HSE06": -2, "r²SCAN": -4, "PBEsol": 2}}, "VASP's_error_in_b_in_HSE06_percent": 3}}, "²⁹Si": {"I": "1/2", "γ/2π_MHz/T": -8.465, "natural_abundance_percent": 4.6832, "tests_on_radicals": {"with s-like spin": {"all_electron_a_in_HSE06_MHz": -416, "VASP's_error_percent": {"HSE06": 1, "r²SCAN": -5, "PBEsol": 2}}, "with pure p spin": {"all_electron_a_in_HSE06_MHz": -145, "VASP's_error_percent": {"HSE06": 3, "r²SCAN": -15, "PBEsol": 8}}, "VASP's_error_in_b_in_HSE06_percent": -1}}}, "about_the_shells": "No symmetry was imposed on the runs. The approximate point group has those of the crystal's operations that keep the nearby atoms within 0.07 Å (0.2 Å in a flexible network, if its bonds match), and the main spins and their couplings within 15%, in HSE06 or on a mesh if one was run. Spins and tensors are averaged over it, since the supercell and its k-point often have less symmetry than the defect. Where they split like nuclei by more than that, the group found is too low. A shell is the nuclei of one element that lie about as far from the defect's middle and whose principal values match within about 5% of the largest, by symmetry or by chance. Its values are their mean, and its place, neighbours and axis are those of one of them. Only the defect's own atoms, those with the most spin and the most strongly coupled are given, and none that lies nearly as close to the defect's image in the next cell. The values are for one frozen structure, whose spin can be gathered on fewer atoms than ESR finds. A real centre that hops or tunnels between like distortions shows their average, and one on another of the host's sites may differ.", "approximate_point_group": "Td", "shells": [{"nucleus": "¹¹¹Cd", "count": 1, "role": "the defect's own and the one with the most spin in HSE06", "place_Å": "0.00 0.00 0.00", "neighbours": "10 Si at 2.53 to 2.80 Å", "spin_on_each_atom": {"HSE06": 0.147, "DD-PBE0": 0.134, "r²SCAN": 0.133, "PBEsol": 0.118, "PBEsol on the mesh": 0.12}, "spin_in_its_sphere_in_HSE06": {"s": 0.132, "p": 0.005}, "isotropic_a_MHz": {"HSE06": -3663, "DD-PBE0": -3406, "r²SCAN": -3333, "PBEsol": -3056, "PBEsol on the mesh": -3127}, "axial_b_MHz": {"HSE06": 0.0, "DD-PBE0": 0.0, "r²SCAN": 0.0, "PBEsol": 0.0, "PBEsol on the mesh": 0.0}, "principal_values_in_HSE06_MHz": [-3663, -3663, -3663]}, {"nucleus": "²⁹Si", "count": 4, "place_Å": "-2.81 -2.81 -2.82", "from_the_nearest_atom_with_the_most_spin_Å": 4.88, "neighbours": "4 Si at 2.34 to 2.35 Å", "spin_on_each_atom": {"HSE06": 0.042, "DD-PBE0": 0.04, "r²SCAN": 0.042, "PBEsol": 0.036, "PBEsol on the mesh": 0.036}, "spin_in_its_sphere_in_HSE06": {"s": 0.008, "p": 0.014}, "isotropic_a_MHz": {"HSE06": -67.9, "DD-PBE0": -63.0, "r²SCAN": -66.6, "PBEsol": -59.3, "PBEsol on the mesh": -57.6}, "axial_b_MHz": {"HSE06": -4.41, "DD-PBE0": -4.2, "r²SCAN": -4.28, "PBEsol": -3.64, "PBEsol on the mesh": -3.92}, "principal_values_in_HSE06_MHz": [-76.7, -63.5, -63.5], "axis_of_b_in_HSE06": "0.58 0.58 0.58"}, {"nucleus": "²⁹Si", "count": 4, "place_Å": "-1.47 -1.47 -1.46", "from_the_nearest_atom_with_the_most_spin_Å": 2.54, "neighbours": "4 Si at 2.34 to 2.47 Å and 1 Cd at 2.54 Å", "spin_on_each_atom": {"HSE06": 0.024, "DD-PBE0": 0.024, "r²SCAN": 0.024, "PBEsol": 0.024, "PBEsol on the mesh": 0.025}, "spin_in_its_sphere_in_HSE06": {"s": 0.006, "p": -0.002, "d": 0.006}, "isotropic_a_MHz": {"HSE06": -57.6, "DD-PBE0": -55.4, "r²SCAN": -53.3, "PBEsol": -50.6, "PBEsol on the mesh": -46.5}, "axial_b_MHz": {"HSE06": 0.97, "DD-PBE0": 0.65, "r²SCAN": 1.05, "PBEsol": 0.3, "PBEsol on the mesh": 0.23}, "principal_values_in_HSE06_MHz": [-58.6, -58.6, -55.7], "axis_of_b_in_HSE06": "0.58 0.58 0.58"}, {"nucleus": "²⁹Si", "count": 6, "place_Å": "0.00 -2.80 0.00", "from_the_nearest_atom_with_the_most_spin_Å": 2.8, "neighbours": "4 Si at 2.35 to 2.46 Å and 1 Cd at 2.80 Å", "spin_on_each_atom": {"HSE06": 0.013, "DD-PBE0": 0.013, "r²SCAN": 0.012, "PBEsol": 0.013, "PBEsol on the mesh": 0.015}, "spin_in_its_sphere_in_HSE06": {"s": 0.002, "p": -0.001, "d": 0.002}, "isotropic_a_MHz": {"HSE06": -19.0, "DD-PBE0": -18.9, "r²SCAN": -17.3, "PBEsol": -19.1, "PBEsol on the mesh": -16.6}, "axial_b_MHz": {"HSE06": 0.16, "DD-PBE0": 0.18, "r²SCAN": 0.08, "PBEsol": 0.19, "PBEsol on the mesh": 0.25}, "principal_values_in_HSE06_MHz": [-19.3, -19.1, -18.7]}, {"nucleus": "²⁹Si", "count": 4, "place_Å": "-2.73 -2.73 2.73", "from_the_nearest_atom_with_the_most_spin_Å": 4.72, "neighbours": "4 Si at 2.35 to 2.36 Å", "spin_on_each_atom": {"HSE06": 0.003, "DD-PBE0": 0.003, "r²SCAN": 0.003, "PBEsol": 0.004, "PBEsol on the mesh": 0.004}, "spin_in_its_sphere_in_HSE06": {"s": 0.002}, "isotropic_a_MHz": {"HSE06": -17.7, "DD-PBE0": -18.5, "r²SCAN": -19.0, "PBEsol": -21.1, "PBEsol on the mesh": -20.7}, "axial_b_MHz": {"HSE06": -0.29, "DD-PBE0": -0.26, "r²SCAN": -0.37, "PBEsol": -0.22, "PBEsol on the mesh": -0.15}, "principal_values_in_HSE06_MHz": [-18.3, -17.5, -17.5], "axis_of_b_in_HSE06": "0.58 0.58 -0.58"}, {"nucleus": "²⁹Si", "count": 4, "place_Å": "-4.09 4.09 -4.09", "from_the_nearest_atom_with_the_most_spin_Å": 7.08, "neighbours": "4 Si at 2.36 Å", "spin_on_each_atom": {"HSE06": 0.001, "DD-PBE0": 0.001, "r²SCAN": 0.001, "PBEsol": 0.002, "PBEsol on the mesh": 0.001}, "isotropic_a_MHz": {"PBEsol": -4.79, "PBEsol on the mesh": -1.32}, "axial_b_MHz": {"HSE06": -0.01, "DD-PBE0": -0.01, "r²SCAN": -0.02, "PBEsol": -0.02, "PBEsol on the mesh": -0.01}, "principal_values_in_HSE06_MHz": [-4.35, -4.32, -4.32]}, {"nucleus": "²⁹Si", "count": 12, "place_Å": "-1.36 6.81 6.81", "from_the_nearest_atom_with_the_most_spin_Å": 9.73, "neighbours": "4 Si at 2.35 Å", "spin_on_each_atom": {"HSE06": 0.005, "DD-PBE0": 0.005, "r²SCAN": 0.005, "PBEsol": 0.005, "PBEsol on the mesh": 0.004}, "spin_in_its_sphere_in_HSE06": {"p": 0.001}, "isotropic_a_MHz": {"HSE06": -3.63, "DD-PBE0": -3.6, "r²SCAN": -3.75, "PBEsol": -3.56, "PBEsol on the mesh": -4.68}, "axial_b_MHz": {"HSE06": -0.28, "DD-PBE0": -0.29, "r²SCAN": -0.32, "PBEsol": -0.28, "PBEsol on the mesh": -0.13}, "principal_values_in_HSE06_MHz": [-4.19, -3.43, -3.27], "axis_of_b_in_HSE06": "0.95 0.21 0.21"}, {"nucleus": "²⁹Si", "count": 12, "place_Å": "-1.38 4.11 -1.38", "from_the_nearest_atom_with_the_most_spin_Å": 4.55, "neighbours": "4 Si at 2.35 to 2.36 Å", "spin_on_each_atom": {"HSE06": 0.01, "DD-PBE0": 0.01, "r²SCAN": 0.01, "PBEsol": 0.01, "PBEsol on the mesh": 0.009}, "spin_in_its_sphere_in_HSE06": {"p": 0.002}, "isotropic_a_MHz": {"HSE06": -2.06, "DD-PBE0": -1.62, "r²SCAN": -2.05, "PBEsol": -1.19, "PBEsol on the mesh": -2.88}, "axial_b_MHz": {"HSE06": -0.83, "DD-PBE0": -0.81, "r²SCAN": -0.92, "PBEsol": -0.74, "PBEsol on the mesh": -0.71}, "principal_values_in_HSE06_MHz": [-3.73, -1.28, -1.18], "axis_of_b_in_HSE06": "0.71 -0.03 0.71"}], "agreement_between_methods": {"about": "Each is against HSE06. The overlap is 1 − Σ|s − s′|/Σ(|s| + |s′|) over all atoms, and is 1 where their spins are the same. The counts and the mean are over the shells above that have a principal value of 5 MHz or more in HSE06, and the mean is of the changes' sizes, in the principal value whose axis lies nearest to that of HSE06's largest.", "DD-PBE0": {"overlap_of_the_atoms'_spins": 0.98, "shells_with_the_same_sign_of_a": "5 of 5", "same_strongest_shell": true, "mean_change_in_the_largest_principal_value_percent": 5}, "r²SCAN": {"overlap_of_the_atoms'_spins": 0.97, "shells_with_the_same_sign_of_a": "5 of 5", "same_strongest_shell": true, "mean_change_in_the_largest_principal_value_percent": 7}, "PBEsol": {"overlap_of_the_atoms'_spins": 0.94, "shells_with_the_same_sign_of_a": "5 of 5", "same_strongest_shell": true, "mean_change_in_the_largest_principal_value_percent": 12}}, "host_crystal": {"space_group": "Fd-3m", "primitive_cell_Å": ["0.0000 2.7221 -2.7221", "-2.7221 -2.7221 0.0000", "0.0000 2.7221 2.7221"], "supercell_matrix": [[-3, -6, -3], [-3, 0, 3], [-3, 0, -3]], "nearest_image_Å": 16.3}, "run_times": ["a rough start in PBEsol or PBEsol+U, an HSE06 relaxation, and the couplings in HSE06 and then in the three other methods, and in PBEsol on a mesh, in VASP (217 atoms): 6,746 s on 32 vCPUs (AMD EPYC)."]}